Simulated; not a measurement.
{"material": "amorphous SiO₂/largely crystalline HfO₂ with an oxide layer of Pa", "family": "dipole layers between amorphous silica and largely crystalline hafnia", "design": {"dopant": "Pa", "codopant": null, "share": 50}, "added_cations_1e14_per_cm2": {"Pa": 7.26}, "method": "Learned potentials made this structure. NEP89 quenched the two films, and PET-MAD relaxed them, and then, with every mass set to 25 u, melted the middle of the stack at 5000 K, held it at 3200 K for 4.5 ps, cooled it to 1400 K in 9 ps and then to 100 K, and relaxed it. r²SCAN at 500 eV (PAW, Γ point, dipole correction) then relaxed it for up to 12 steps, towards 0.12 eV/Å. Atoms tagged 0 stayed where the potentials put them, and those tagged 2 moved as one body. The undoped stacks' and crystalline oxides' values were calculated beforehand in the DFT code, with the same PAW files. A threshold shift is the vacuum step of a blank, which is the same stack with a layer of HfO₂, less this stack's.", "check_against_measurements": "This method missed its check: for six elements, differences between mean shifts were 0.32 V off, where 0.25 was allowed and predicting no change gives 0.44. That supports a large change's direction, and not its size. The other quantities are unchecked. No measured shift was compared for Pa.", "limits": "There is no silicon channel, gate metal or fixed charge, and the layer was put at the interface by hand. The potentials have no explicit long-range electrostatics. PET-MAD's energies favour large dipoles more than r²SCAN's do, so it probably exaggerates differences between layers. The slab's free faces can set its gap. The melt's height is fixed by an assumed volume for each oxide, which the added thickness mostly repeats.", "note": "This is one small glass. Its step scatters from glass to glass by 0.6 to 1.2 V, depending on the layer, so only the mean of many is a prediction. A state's shares are as the DFT code divides it among the atoms, and another division would give other shares.", "zero_of_the_shifts": "The blank only adds HfO₂ to HfO₂, which should shift nothing, yet its vacuum step lies 0.26 ± 0.05 V from that of the stack with no layer, for an unknown cause. So the zero of these shifts is unsure by about that much, and those from the blank were mostly more negative than the measured ones.", "threshold_shift_of_all_cells_V": {"mean": -0.263, "standard_error": 0.056, "cells": 127, "mean_from_the_stack_with_no_layer": 0.001}, "r2SCAN": {"vacuum_step_hafnia_less_silica_eV": -1.794, "slab_gap_eV": 2.687, "highest_filled_state_shares": {"O": 0.94, "Si": 0.0, "Hf": 0.04, "Pa": 0.01}, "lowest_empty_state_shares": {"O": 0.09, "Si": 0.0, "Hf": 0.01, "Pa": 0.9}, "threshold_shift_V": 0.119, "largest_force_left_eV_per_angstrom": 0.11, "dopants": {"Pa": {"effective_coordination_number": 5.0, "oxygen_bond_angstrom": 2.153, "share_of_its_oxygens_on_Si": 0.32, "share_of_its_oxygens_on_Hf": 0.53}}, "Si_O_Si_bridges": 41, "oxygens_on_one_Si": 14, "O_O_bonds": 0}, "structure_from_the_learned_potentials": {"cell_angstrom": [10.5, 10.5, 30.0], "elements": "O O O Si O O O Si Si Si O O O O Si O O O O O O O O O O Si Si O O O Si Si O Si O O Si O O O Si Si Si O Si O O Si O O O O O O O O Si O Si O O Si Si O Si O Si Si O Si O O O Hf O O Hf O O Hf O O O Hf O O Hf Hf Hf O O Hf Hf O O O Hf Hf O O O O O O O Hf O Hf Hf Hf O O O O O O O Hf O O Hf O O Hf O Hf O O O Hf Hf O Hf O O O O O O O O Hf Hf O Pa O O O O O Pa Pa O O O Pa Pa O O O O O Pa O O Pa Pa O O O O O", "tags": "1001110110101101100000101001101011100010000010100111001000101100001101112212211111121222211122112122221221111212122211112211211111112121122221211111111111111111111111111111", "positions_angstrom": [[8.31, 3.958, 12.362], [8.244, 7.063, 5.193], [1.873, 1.411, 7.012], [0.571, 1.63, 12.015], [8.665, 3.244, 14.967], [2.358, 6.118, 10.163], [1.326, 9.439, 7.282], [4.278, 5.404, 13.157], [0.143, 3.111, 9.366], [7.905, 9.722, 8.489], [10.413, 2.342, 10.746], [9.821, 8.393, 6.472], [5.532, 5.001, 12.266], [0.749, 0.042, 11.707], [4.308, 3.884, 6.402], [9.871, 6.952, 14.944], [3.821, 3.662, 10.734], [9.495, 9.501, 8.818], [7.973, 9.884, 5.278], [5.726, 4.216, 5.678], [7.394, 2.097, 5.546], [3.8, 10.243, 7.507], [1.468, 8.154, 11.473], [7.485, 3.846, 7.595], [7.307, 5.644, 9.423], [7.238, 3.66, 5.982], [0.405, 1.994, 6.762], [9.962, 1.888, 13.203], [2.042, 6.48, 16.716], [1.698, 5.361, 7.748], [1.525, 2.566, 19.967], [2.68, 9.256, 8.129], [1.754, 3.412, 9.207], [5.886, 0.982, 13.156], [7.368, 1.643, 13.481], [7.784, 0.582, 7.608], [1.443, 4.853, 6.218], [3.001, 4.612, 5.707], [4.761, 5.72, 14.672], [8.394, 4.509, 5.204], [8.338, 4.94, 8.453], [3.43, 1.327, 7.402], [1.965, 6.646, 8.688], [0.536, 7.417, 8.745], [7.112, 9.227, 11.422], [4.382, 4.26, 8.006], [9.58, 4.331, 9.36], [0.031, 8.687, 7.874], [7.431, 8.528, 7.45], [2.416, 9.749, 9.665], [6.111, 10.247, 12.165], [9.527, 9.315, 17.104], [0.649, 3.451, 6.125], [0.347, 5.81, 5.415], [7.193, 9.818, 9.899], [4.195, 2.248, 6.315], [9.213, 5.822, 5.73], [9.158, 5.789, 7.357], [3.523, 2.913, 12.162], [9.852, 1.128, 5.882], [7.373, 6.812, 13.725], [2.043, 9.666, 11.233], [8.248, 0.815, 6.054], [3.086, 7.684, 8.069], [8.273, 8.459, 6.035], [10.147, 2.132, 8.157], [2.065, 6.629, 11.692], [3.419, 3.439, 9.193], [3.798, 1.894, 8.874], [8.562, 2.793, 13.393], [3.482, 6.641, 12.485], [3.352, 4.072, 13.301], [9.321, 1.078, 22.531], [5.397, 9.914, 23.232], [0.901, 6.009, 12.58], [4.124, 2.772, 24.429], [5.596, 6.235, 22.919], [4.907, 6.281, 17.124], [9.69, 7.918, 22.133], [3.614, 4.787, 20.452], [5.318, 3.179, 20.806], [4.309, 4.128, 18.676], [5.483, 8.46, 18.239], [3.017, 7.798, 24.176], [2.91, 6.552, 19.094], [1.229, 4.448, 22.736], [5.49, 2.702, 22.889], [7.951, 1.035, 24.067], [0.559, 6.444, 22.719], [10.428, 1.457, 16.555], [10.157, 9.551, 14.641], [7.97, 0.473, 20.761], [2.777, 4.451, 24.038], [3.578, 9.752, 24.624], [9.032, 4.048, 22.178], [7.36, 6.728, 21.825], [0.158, 2.646, 22.996], [9.308, 8.702, 18.99], [6.196, 8.183, 23.721], [7.045, 6.022, 24.416], [3.983, 4.355, 22.393], [6.511, 4.42, 22.512], [7.664, 1.979, 19.632], [8.911, 9.556, 24.029], [1.322, 8.393, 23.266], [0.549, 8.062, 16.114], [1.819, 1.367, 18.861], [3.098, 8.002, 20.695], [8.355, 5.34, 20.647], [8.172, 7.657, 23.59], [0.243, 2.42, 20.878], [9.32, 2.705, 24.548], [7.186, 9.284, 21.643], [1.646, 2.781, 24.601], [1.747, 6.206, 24.48], [1.301, 0.789, 23.06], [2.008, 9.671, 21.12], [6.366, 8.142, 20.169], [6.471, 7.756, 11.294], [5.01, 6.476, 20.673], [10.408, 9.885, 22.467], [4.05, 7.825, 22.517], [8.05, 7.202, 19.401], [3.401, 0.426, 20.282], [6.334, 0.092, 24.807], [3.442, 7.903, 17.519], [3.135, 9.222, 18.971], [4.52, 8.449, 15.756], [7.528, 4.456, 19.054], [0.888, 5.753, 18.633], [5.983, 2.879, 19.037], [1.766, 8.229, 14.356], [8.083, 4.348, 23.914], [2.893, 2.397, 20.82], [6.614, 0.974, 22.502], [9.761, 10.034, 20.473], [10.12, 4.664, 17.533], [6.844, 2.787, 24.397], [9.475, 6.081, 23.926], [4.0, 0.976, 22.553], [4.202, 6.063, 24.438], [1.914, 1.145, 16.763], [2.876, 1.171, 24.2], [7.487, 9.774, 19.122], [3.218, 9.758, 14.423], [4.782, 9.467, 20.87], [10.222, 5.794, 20.328], [3.262, 9.892, 12.232], [6.06, 3.54, 16.892], [5.035, 1.055, 18.979], [9.987, 7.725, 12.999], [7.337, 5.813, 11.577], [4.814, 2.014, 12.506], [7.516, 1.285, 16.833], [2.021, 9.41, 16.635], [3.946, 4.591, 16.601], [8.953, 0.366, 15.572], [7.19, 9.264, 15.815], [9.187, 6.742, 11.354], [5.255, 0.389, 14.516], [2.093, 2.166, 12.166], [0.372, 7.652, 18.296], [5.798, 10.379, 17.175], [2.65, 3.083, 16.484], [1.799, 4.1, 19.418], [6.422, 7.171, 15.472], [8.248, 3.959, 16.947], [2.199, 6.339, 21.417], [2.04, 0.878, 14.752], [7.708, 5.915, 16.478], [3.938, 0.544, 16.68], [8.494, 9.184, 12.292]]}, "structure_after_r2SCAN": {"cell_angstrom": [10.5, 10.5, 30.0], "elements": "O O O Si O O O Si Si Si O O O O Si O O O O O O O O O O Si Si O O O Si Si O Si O O Si O O O Si Si Si O Si O O Si O O O O O O O O Si O Si O O Si Si O Si O Si Si O Si O O O Hf O O Hf O O Hf O O O Hf O O Hf Hf Hf O O Hf Hf O O O Hf Hf O O O O O O O Hf O Hf Hf Hf O O O O O O O Hf O O Hf O O Hf O Hf O O O Hf Hf O Hf O O O O O O O O Hf Hf O Pa O O O O O Pa Pa O O O Pa Pa O O O O O Pa O O Pa Pa O O O O O", "tags": "1001110110101101100000101001101011100010000010100111001000101100001101112212211111121222211122112122221221111212122211112211211111112121122221211111111111111111111111111111", "positions_angstrom": [[8.441, 4.118, 12.425], [8.244, 7.063, 5.193], [1.873, 1.411, 7.012], [0.646, 1.716, 12.035], [8.788, 3.365, 15.014], [2.352, 6.147, 10.177], [1.326, 9.439, 7.282], [4.404, 5.523, 13.144], [0.152, 3.113, 9.359], [7.905, 9.722, 8.489], [10.44, 2.358, 10.757], [9.821, 8.393, 6.472], [5.668, 5.095, 12.274], [0.866, 0.124, 11.764], [4.308, 3.884, 6.402], [10.036, 7.134, 14.974], [3.857, 3.726, 10.712], [9.495, 9.501, 8.818], [7.973, 9.884, 5.278], [5.726, 4.216, 5.678], [7.394, 2.097, 5.546], [3.8, 10.243, 7.507], [1.56, 8.236, 11.512], [7.485, 3.846, 7.595], [7.36, 5.692, 9.455], [7.238, 3.66, 5.982], [0.405, 1.994, 6.762], [10.048, 1.991, 13.24], [2.198, 6.69, 16.757], [1.698, 5.361, 7.748], [1.682, 2.823, 20.004], [2.68, 9.256, 8.129], [1.764, 3.42, 9.213], [5.986, 1.132, 13.156], [7.45, 1.818, 13.494], [7.784, 0.582, 7.608], [1.443, 4.853, 6.218], [3.001, 4.612, 5.707], [4.9, 5.916, 14.646], [8.394, 4.509, 5.204], [8.338, 4.94, 8.453], [3.43, 1.327, 7.402], [1.965, 6.646, 8.688], [0.536, 7.417, 8.745], [7.207, 9.336, 11.448], [4.382, 4.26, 8.006], [9.581, 4.326, 9.356], [0.031, 8.687, 7.874], [7.431, 8.528, 7.45], [2.449, 9.782, 9.673], [6.239, 10.416, 12.157], [9.691, 9.547, 17.103], [0.649, 3.451, 6.125], [0.347, 5.81, 5.415], [7.188, 9.83, 9.893], [4.195, 2.248, 6.315], [9.213, 5.822, 5.73], [9.158, 5.789, 7.357], [3.587, 3.031, 12.164], [9.852, 1.128, 5.882], [7.537, 6.988, 13.77], [2.15, 9.742, 11.255], [8.248, 0.815, 6.054], [3.086, 7.684, 8.069], [8.273, 8.459, 6.035], [10.147, 2.132, 8.157], [2.135, 6.697, 11.699], [3.427, 3.442, 9.183], [3.798, 1.894, 8.874], [8.674, 2.935, 13.436], [3.584, 6.719, 12.434], [3.475, 4.198, 13.306], [9.484, 1.355, 22.566], [5.561, 10.191, 23.267], [0.988, 6.14, 12.642], [4.287, 3.049, 24.464], [5.76, 6.512, 22.954], [5.056, 6.504, 17.093], [9.856, 8.201, 22.165], [3.758, 5.078, 20.503], [5.474, 3.416, 20.861], [4.461, 4.415, 18.707], [5.638, 8.688, 18.264], [3.18, 8.074, 24.211], [3.047, 6.825, 19.132], [1.392, 4.725, 22.771], [5.654, 2.978, 22.924], [8.114, 1.312, 24.102], [0.723, 6.721, 22.754], [10.567, 1.626, 16.594], [10.256, 9.698, 14.624], [8.137, 0.755, 20.788], [2.94, 4.728, 24.074], [3.741, 10.029, 24.659], [9.194, 4.344, 22.211], [7.522, 7.006, 21.851], [0.322, 2.923, 23.031], [9.458, 8.979, 19.004], [6.36, 8.46, 23.756], [7.209, 6.299, 24.451], [4.147, 4.632, 22.428], [6.675, 4.697, 22.547], [7.827, 2.206, 19.583], [9.074, 9.833, 24.064], [1.486, 8.669, 23.301], [0.699, 8.258, 16.13], [1.989, 1.625, 18.896], [3.264, 8.288, 20.732], [8.523, 5.629, 20.667], [8.335, 7.933, 23.626], [0.394, 2.681, 20.906], [9.483, 2.982, 24.584], [7.359, 9.562, 21.67], [1.809, 3.058, 24.636], [1.911, 6.483, 24.515], [1.464, 1.066, 23.096], [2.182, 9.954, 21.141], [6.536, 8.409, 20.208], [6.544, 7.861, 11.438], [5.172, 6.755, 20.695], [10.572, 10.162, 22.502], [4.214, 8.102, 22.552], [8.222, 7.468, 19.443], [3.581, 0.707, 20.324], [6.498, 0.369, 24.842], [3.596, 8.138, 17.56], [3.32, 9.483, 18.986], [4.692, 8.679, 15.786], [7.687, 4.694, 19.107], [1.03, 5.989, 18.665], [6.119, 3.147, 19.104], [1.884, 8.421, 14.351], [8.246, 4.625, 23.949], [3.04, 2.659, 20.867], [6.778, 1.25, 22.537], [9.917, 10.298, 20.49], [10.235, 4.887, 17.598], [7.008, 3.064, 24.432], [9.639, 6.358, 23.962], [4.164, 1.252, 22.588], [4.365, 6.34, 24.473], [2.073, 1.383, 16.79], [3.04, 1.448, 24.235], [7.633, 10.026, 19.144], [3.332, 9.94, 14.463], [4.947, 9.734, 20.903], [10.398, 6.07, 20.369], [3.36, 9.986, 12.27], [6.226, 3.736, 16.96], [5.195, 1.313, 18.971], [10.134, 7.902, 13.046], [7.452, 5.932, 11.582], [4.879, 2.131, 12.515], [7.664, 1.425, 16.808], [2.19, 9.599, 16.632], [4.11, 4.801, 16.626], [9.107, 0.541, 15.568], [7.334, 9.435, 15.861], [9.265, 6.865, 11.471], [5.371, 0.536, 14.522], [2.144, 2.31, 12.196], [0.483, 7.872, 18.305], [5.936, 10.594, 17.21], [2.812, 3.297, 16.572], [1.948, 4.36, 19.464], [6.567, 7.376, 15.479], [8.407, 4.114, 17.006], [2.39, 6.608, 21.468], [2.187, 1.071, 14.79], [7.808, 6.023, 16.455], [4.074, 0.723, 16.688], [8.626, 9.332, 12.26]]}, "run_times": ["melt and quench of 2 cells with the learned potential PET-MAD, 64 runs (172 atoms): 2,159 to 5,336 s each on 4 vCPUs (AMD EPYC, Intel Xeon).", "r²SCAN relaxation, 128 runs (172 atoms): 265 to 5,356 s each on 16 vCPUs (AMD EPYC, Intel Xeon).", "HSE06 single point, 4 runs (172 atoms): 489 to 1,378 s each on 16 vCPUs (AMD EPYC, Intel Xeon)."]}